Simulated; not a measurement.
{"formula": "C12H13NOS", "space_group": "P2_1", "property": "refractive index and optical absorption", "method": {"name": "r²SCAN+rVV10 by independent particles, moved to HSE06's gap, without excitons, local fields, phonons or spin–orbit coupling", "program": "dft", "known_error": "In our tests on three crystals of molecules or rare-gas atoms the refractive index was 6 to 9% too high, partly because their relaxed cells are denser than the measured ones."}, "notes": ["Local fields, which are strong in a molecule or a molecular ion, would lower the index most along its bonds, and can halve the birefringence, though they hardly changed a carbonate's.", "The onsets rest on HSE06's gap, which is too narrow in such crystals, and leave out excitons, which lower a real edge and so take back much of that error, or reverse it. In our two tests, that gap lay 0.3 and 0.4 eV above the measured edge of absorption.", "Coordinates of k are in the reciprocal axes of the conventional cell.", "The remaining notes are on the crystal's structure and ground state.", "In a crystal of molecules, the gap in r²SCAN+rVV10 was typically 35 to 45% narrower than by G₀W₀ in our tests."], "values": {"refractive_index_at_long_wavelengths": 1.78, "electronic_permittivity": 3.16, "refractive_index_at_589_nm": 1.82, "refractive_index_at_589_nm_by_polarisation": {"along b": 1.74, "nearly perpendicular to the ab plane": 1.83, "at 3° from a": 1.89}, "birefringence_at_long_wavelengths": 0.125, "birefringence_at_589_nm": 0.148, "abbe_number": 22, "onset_of_direct_absorption_at_1_per_μm_eV": 3.87, "onset_above_band_gap_eV": 0.04, "onset_of_direct_absorption_at_10_per_μm_eV": 4.54, "direct_absorption_at_589_nm_per_μm": 0, "efficiency_of_an_ideal_solar_cell_0.5_μm_thick_by_direct_absorption_percent": 0.1}, "structure": {"cell": {"a": 8.204, "b": 6.132, "c": 10.716, "beta": 102.77}, "sites": [["C", "2a", 0.0385, 0, 0.257], ["C", "2a", 0.0494, 0.7993, 0.1979], ["C", "2a", 0.0743, 0.2547, 0.9115], ["C", "2a", 0.0871, 0.6498, 0.7899], ["C", "2a", 0.0976, 0.0335, 0.4927], ["C", "2a", 0.1841, 0.638, 0.2493], ["C", "2a", 0.2017, 0.4021, 0.9581], ["C", "2a", 0.2094, 0.6037, 0.8992], ["C", "2a", 0.2468, 0.0761, 0.5989], ["C", "2a", 0.3129, 0.117, 0.3922], ["C", "2a", 0.3422, 0.7666, 0.9539], ["C", "2a", 0.3767, 0.1683, 0.5317], ["H", "2a", 0.0703, 0.1004, 0.9603], ["H", "2a", 0.088, 0.8029, 0.7395], ["H", "2a", 0.155, 0.4803, 0.2034], ["H", "2a", 0.1985, 0.6154, 0.3523], ["H", "2a", 0.2133, 0.1831, 0.6706], ["H", "2a", 0.2882, -0.0815, 0.6431], ["H", "2a", 0.3043, 0.6921, 0.2321], ["H", "2a", 0.2953, 0.3599, 0.043], ["H", "2a", 0.3071, 0.8621, 1.0304], ["H", "2a", 0.385, 0.3458, 0.5423], ["H", "2a", 0.3633, 0.8814, 0.8812], ["H", "2a", 0.4603, 0.6858, -0.0046], ["H", "2a", 0.502, 0.103, 0.5664], ["O", "2a", 0.0433, 0.4856, 0.5018], ["N", "2a", 0.1511, 0.0497, 0.3759], ["S", "2a", 0.4186, 0.1413, 0.2793]], "relaxed_in": "r²SCAN+rVV10", "starting_structure": "a measured one from the Crystallography Open Database"}, "ground_state": {"method": "r²SCAN+rVV10", "program": "dft", "energy_above_hull_meV_per_atom": 144, "magnetic_order": "none"}, "notes_on_the_results": {"notes": ["Every transition is moved up by 0.91 eV, which makes the least direct gap 3.84 eV, as in HSE06. That is also its band gap, to within 0.02 eV.", "The transition across r²SCAN+rVV10's least direct gap, at the zone-boundary point k = (0.5, 0, 0), is forbidden or nearly so: its Kane energy 2|p|²/m is under 0.01 eV. The first transition at that point whose mean Kane energy is 1 eV or more lies 0.77 eV higher.", "Some polarisation reaches 1 per μm at 3.85 eV, and at 4.25 eV all of them do, a spread of 0.41 eV. The first polarisation lies at 41° from c and the last along b, 90° apart. In between, the strongest absorption falls back to 1.7 per μm, at 4.04 eV.", "Up to 11 eV, the mean ε₂, smoothed by 0.1 eV, has peaks of 3.1 at 4.9 eV, 5.1 at 6.0 eV and 1.4 at 8.9 eV.", "The remaining notes are on the crystal's structure and ground state.", "Its volume ends 10% smaller and its cell's b ends 7% shorter than in the measured structure from which it began. The calculation leaves out thermal and zero-point expansion."]}, "run_times": {"this_property": ["HSE06 single point with band energies (56 atoms, 24 k-points, bands at 5 k-points): 23 s on 32 vCPUs (AMD EPYC).", "r²SCAN+rVV10 single point with independent-particle optics (56 atoms, 36 k-points, 18-point k-mesh for the optics, 209 bands, k·p interpolation between the k-points): 19 s on 16 vCPUs (AMD EPYC).", "r²SCAN+rVV10 single point with independent-particle optics (56 atoms, 36 k-points, 1 k-point for the optics, 77 empty bands): 25 s on 16 vCPUs (AMD EPYC).", "Together these used 24 vCPU-minutes."]}}